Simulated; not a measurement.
{"formula": "UO(AsO4)", "space_group": "C2/c", "property": "magnetic ground state among collinear orders", "method": {"name": "r²SCAN+U (U = 1 eV on uranium)", "program": "dft", "known_error": "On oxides and halides of Ce and uranium we have tested it on only two measured magnets, which are too few to give its error."}, "notes": ["The moments are spins alone, and a site's is that within a sphere whose radius is about 0.4 of its atom's shortest bond.", "The values with spin–orbit coupling rest on a further run, with no atom moved and the spins started along c. All the others leave it out. A small change in an actinide's spin doesn't show that the coupling matters little.", "The moments on uranium are the spins alone, without the orbital moment, which opposes the spin and is usually as large or larger. The real moments on uranium, and their order, may be quite different, or they may vanish.", "In our tests on UO₂, CeO₂ and CeF₃, the gap in r²SCAN+U was about 1 to 3 eV too narrow (against the measured gaps in Chen and Kaltsoyannis, J. Phys. Chem. C 126, 11426, 2022; Lukens et al., Chemical Science, 2023; and Itoh et al., Journal of Luminescence, 2009).", "With spin–orbit coupling a gap in r²SCAN+U is usually too narrow, so it needn't be nearer the real one than the gap without."], "caution": "Some of these results are doubtful; see the notes after them.", "values": {"magnetic_order": "antiferromagnetic", "kind_of_order_is_decided_in_this_method": true, "net_moment_μB_per_formula_unit": 0.0, "site_moments_μB": {"U": [0.89, -0.89]}, "with_spin_orbit": {"sizes_of_spin_moments_μB": {"U": 0.83}}, "without_it_on_the_same_k_points": {"sizes_of_spin_moments_μB": {"U": 0.89}}, "list_of_orders": [{"order": "spins opposed in all of the U–U pairs at 4.02 Å, none at 5.68 Å and all at 5.72 Å", "energy_meV_per_magnetic_atom": -9.1}, {"order": "the ground state's order (spins opposed in all of the U–U pairs at 4.02 Å, all at 5.68 Å and none at 5.72 Å)", "energy_meV_per_magnetic_atom": -9.1}, {"order": "spins opposed in half of the U–U pairs at 4.02 Å, half at 5.68 Å and half at 5.72 Å", "energy_meV_per_magnetic_atom": -4.4}, {"order": "spins opposed in half of the U–U pairs at 4.02 Å, half at 5.68 Å and all at 5.72 Å", "energy_meV_per_magnetic_atom": -4.4}, {"order": "parallel spins", "energy_meV_per_magnetic_atom": 0}]}, "structure": {"cell": {"a": 8.245, "b": 7.918, "c": 8.05, "beta": 120.02}, "sites": [["U", "4a", 0, 0, 0], ["As", "4e", 0, 0.3873, 0.25], ["O", "4e", 0, 0.9402, 0.25], ["O", "8f", -0.0119, 0.2644, 0.0724], ["O", "8f", 0.1923, 0.5082, 0.3393]], "relaxed_in": "r²SCAN+U (U = 1 eV on uranium)", "starting_structure": "a calculated one from the Alexandria database"}, "ground_state": {"method": "r²SCAN+U", "program": "dft", "energy_above_hull_meV_per_atom": 0}, "notes_on_the_results": {"notes": ["By their coarse meshes of k-points, the list's energies can be several meV off.", "Learned potentials relaxed some other structures of this formula and put them higher, and DFT didn't calculate them, so one may still be lower.", "Spins are opposed in all of the U–U pairs at 4.02 Å and in all at 5.68 Å. The spins form alternating (001) layers, 3.5 Å apart. The pairs that O bridges at over 140° are U–O–U at 4.02 Å (154°), all opposed.", "This is the lowest state found from nine collinear starts. The list's distances and energies, per U, are from rougher runs with fewer k-points, on the structure relaxed from parallel spins. With the full k-points, and relaxed only where that promised a gain, this state lies 9.1 meV per U below parallel spins. Relaxing this order promised next to no gain, so its structure is the one to which the parallel start relaxed. The list leaves out further states, from −4.3 up.", "The electrons with a U may settle in several states, and this is the lowest that a search found in this cell."]}}